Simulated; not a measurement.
{"material": "amorphous Al₀.₈Hf₀.₂O₁.₁₆N₀.₂₉ on GaN", "family": "amorphous insulators on GaN and silicon carbide", "design": {"channel": "GaN", "host": "Al", "guest": "Hf", "share": 0.2, "nitrogen": 0.2}, "what": "one periodic stack of amorphous Al₀.₈Hf₀.₂O₁.₁₆N₀.₂₉ and GaN(0001), with two interfaces", "formula": "Al40Ga120Hf10H18N136O65", "method": "Quenched from the melt with the learned potential PET-MAD, and partly relaxed in r²SCAN with the channel's inner planes held. The barriers use this stack's line-up, HSE06 edges for the channel, and dielectric-dependent PBE0 edges for the vibrating glass. The channel is two mirrored halves, whose backs are capped with hydrogen and face each other across a gap.", "check_against_measurements": {"summary": "Barriers for holes were compared with 18 photoemission values from three groups, mostly of simple oxides on GaN. A change of insulator within one group's values was 0.63 eV off, against 1.03 eV for predicting no change, but among the metal oxides alone it was hardly better than predicting no change. Barriers for electrons failed the same check (1.6 eV off, no better than no change), and oxynitrides, the interface's own dipole and the other properties are unchecked.", "properties": {"barrier for holes": {"bar": "missed, with an error in a change of 0.63 eV, where 0.5 was allowed and predicting no change gives 1.03", "least_change_taken_as_resolved": "0.65 eV"}}, "failed": {"barrier for electrons": "an error in a change of 1.63 eV, against a bar of 0.50 and 1.60 for predicting no change"}}, "known_limit": "Against 12 measured cases on GaN and SiC, ten of this method's conduction edges were within about 0.8 eV, as often high as low. MgO's was about 3 eV too low, and that of an oxide of Al and Ti 1.5 eV too high. So a change in the barrier for electrons between insulators was no better than predicting none.", "caveats": ["By our own rule, a cell is partly crystallised if its cations' strongest Bragg peak is over half a perfect crystal's. Glassy ones have 0.15 to 0.4 of it, and some lie between.", "The hybrid's gaps of these glasses can miss those of real films by about 2 eV either way. Silica's is 9.9 eV against a measured 8.9 (Afanas'ev and Stesmans, 2000), and MgO's barriers on GaN are 2.3 eV for holes and 0.1 for electrons, against a measured 1.2 and 2.8 (Supardan and colleagues, 2019)."], "against_photoemission": "This very pair wasn't compared. In the check's Al₂O₃ on GaN, the insulator's conduction edge over the channel's valence edge is 0.13 eV above the median of 3 series of measurements (whose values span 0.8 eV), and the barrier for holes is within 0.1 eV of the median of 2 series of measurements (whose values span 0.8 eV). Nitrogen moves the valence edge, and this design may miss by another amount.", "quench_ps": 13.8, "partly_crystallised": false, "strongest_bragg_peak_of_the_cations": 0.227, "barriers_ev": {"electrons": 1.745, "holes": 0.918}, "r2scan_gap_at_one_k_point_ev": 1.717, "largest_force_left_ev_angstrom": 0.079, "structure_from_learned_potential": {"lattice_angstrom": [[9.567, 5.524, 0.0], [-9.567, 5.524, 0.0], [0.0, 0.0, 45.011]], "sites_fractional": [["Ga", 0.0005, 0.4956, 0.6222], ["Ga", 0.1678, 0.829, 0.62], ["Ga", 0.9955, 0.9979, 0.6255], ["Ga", 0.1678, 0.3252, 0.6242], ["Ga", 0.328, 0.6565, 0.6252], ["Ga", 0.3318, 0.1614, 0.6235], ["Ga", 0.5027, 0.4994, 0.6218], ["Ga", 0.6637, 0.8368, 0.6256], ["Ga", 0.4958, 0.9975, 0.6191], ["Ga", 0.6691, 0.3346, 0.6219], ["Ga", 0.8382, 0.6728, 0.6219], ["Ga", 0.8279, 0.1619, 0.6261], ["N", 0.1666, 0.6596, 0.6083], ["N", 0.3303, 0.9977, 0.607], ["N", 0.1642, 0.1601, 0.609], ["N", 0.3333, 0.4946, 0.6093], ["N", 0.4939, 0.8252, 0.6098], ["N", 0.4998, 0.3306, 0.6094], ["N", 0.6674, 0.6707, 0.6098], ["N", 0.8296, 0.9988, 0.6096], ["N", 0.667, 0.1671, 0.6086], ["N", 0.8365, 0.5031, 0.6084], ["N", 0.0029, 0.8362, 0.6089], ["N", 0.9991, 0.3259, 0.6105], ["Ga", 0.1671, 0.6653, 0.5652], ["Ga", 0.3328, 0.0003, 0.5645], ["Ga", 0.1659, 0.1654, 0.5661], ["Ga", 0.3327, 0.4992, 0.5659], ["Ga", 0.4993, 0.8309, 0.566], ["Ga", 0.4996, 0.3325, 0.5656], ["Ga", 0.6669, 0.6681, 0.5659], ["Ga", 0.8331, 0.0001, 0.5664], ["Ga", 0.6681, 0.1674, 0.5653], ["Ga", 0.8342, 0.5008, 0.5652], ["Ga", 0.0003, 0.8347, 0.5655], ["Ga", 0.9997, 0.3313, 0.5664], ["N", 0.0, 0.5, 0.5514], ["N", 0.1667, 0.8333, 0.5514], ["N", 0.0, 0.0, 0.5514], ["N", 0.1667, 0.3333, 0.5514], ["N", 0.3333, 0.6667, 0.5514], ["N", 0.3333, 0.1667, 0.5514], ["N", 0.5, 0.5, 0.5514], ["N", 0.6667, 0.8333, 0.5514], ["N", 0.5, 0.0, 0.5514], ["N", 0.6667, 0.3333, 0.5514], ["N", 0.8333, 0.6667, 0.5514], ["N", 0.8333, 0.1667, 0.5514], ["Ga", 0.0, 0.5, 0.5079], ["Ga", 0.1667, 0.8333, 0.5079], ["Ga", 0.0, 0.0, 0.5079], ["Ga", 0.1667, 0.3333, 0.5079], ["Ga", 0.3333, 0.6667, 0.5079], ["Ga", 0.3333, 0.1667, 0.5079], ["Ga", 0.5, 0.5, 0.5079], ["Ga", 0.6667, 0.8333, 0.5079], ["Ga", 0.5, 0.0, 0.5079], ["Ga", 0.6667, 0.3333, 0.5079], ["Ga", 0.8333, 0.6667, 0.5079], ["Ga", 0.8333, 0.1667, 0.5079], ["N", 0.1667, 0.6667, 0.4937], ["N", 0.3333, 1.0, 0.4937], ["N", 0.1667, 0.1667, 0.4937], ["N", 0.3333, 0.5, 0.4937], ["N", 0.5, 0.8333, 0.4937], ["N", 0.5, 0.3333, 0.4937], ["N", 0.6667, 0.6667, 0.4937], ["N", 0.8333, 1.0, 0.4937], ["N", 0.6667, 0.1667, 0.4937], ["N", 0.8333, 0.5, 0.4937], ["N", 0.0, 0.8333, 0.4937], ["N", 1.0, 0.3333, 0.4937], ["Ga", 0.1667, 0.6667, 0.4502], ["Ga", 0.3333, 1.0, 0.4502], ["Ga", 0.1667, 0.1667, 0.4502], ["Ga", 0.3333, 0.5, 0.4502], ["Ga", 0.5, 0.8333, 0.4502], ["Ga", 0.5, 0.3333, 0.4502], ["Ga", 0.6667, 0.6667, 0.4502], ["Ga", 0.8333, 1.0, 0.4502], ["Ga", 0.6667, 0.1667, 0.4502], ["Ga", 0.8333, 0.5, 0.4502], ["Ga", 0.0, 0.8333, 0.4502], ["Ga", 1.0, 0.3333, 0.4502], ["N", 0.0, 0.5, 0.436], ["N", 0.1667, 0.8333, 0.436], ["N", 0.0, 0.0, 0.436], ["N", 0.1667, 0.3333, 0.436], ["N", 0.3333, 0.6667, 0.436], ["N", 0.3333, 0.1667, 0.436], ["N", 0.5, 0.5, 0.436], ["N", 0.6667, 0.8333, 0.436], ["N", 0.5, 0.0, 0.436], ["N", 0.6667, 0.3333, 0.436], ["N", 0.8333, 0.6667, 0.436], ["N", 0.8333, 0.1667, 0.436], ["Ga", 0.0, 0.5, 0.3925], ["Ga", 0.1667, 0.8333, 0.3925], ["Ga", 0.0, 0.0, 0.3925], ["Ga", 0.1667, 0.3333, 0.3925], ["Ga", 0.3333, 0.6667, 0.3925], ["Ga", 0.3333, 0.1667, 0.3925], ["Ga", 0.5, 0.5, 0.3925], ["Ga", 0.6667, 0.8333, 0.3925], ["Ga", 0.5, 0.0, 0.3925], ["Ga", 0.6667, 0.3333, 0.3925], ["Ga", 0.8333, 0.6667, 0.3925], ["Ga", 0.8333, 0.1667, 0.3925], ["N", 0.1667, 0.6667, 0.3783], ["N", 0.3333, 1.0, 0.3783], ["N", 0.1667, 0.1667, 0.3783], ["N", 0.3333, 0.5, 0.3783], ["N", 0.5, 0.8333, 0.3783], ["N", 0.5, 0.3333, 0.3783], ["N", 0.6667, 0.6667, 0.3783], ["N", 0.8333, 1.0, 0.3783], ["N", 0.6667, 0.1667, 0.3783], ["N", 0.8333, 0.5, 0.3783], ["N", 0.0, 0.8333, 0.3783], ["N", 1.0, 0.3333, 0.3783], ["H", 0.3333, 1.0, 0.3557], ["H", 0.1667, 0.1667, 0.3557], ["H", 0.3333, 0.5, 0.3557], ["H", 0.5, 0.8333, 0.3557], ["H", 0.6667, 0.6667, 0.3557], ["H", 0.6667, 0.1667, 0.3557], ["H", 0.8333, 0.5, 0.3557], ["H", 0.0, 0.8333, 0.3557], ["H", 1.0, 0.3333, 0.3557], ["Ga", 0.0021, 0.4985, 0.9982], ["Ga", 0.1661, 0.8334, 0.003], ["Ga", 0.0031, 0.0019, 0.0004], ["Ga", 0.1701, 0.3334, 0.9963], ["Ga", 0.3388, 0.6711, 0.0023], ["Ga", 0.3305, 0.1675, 0.0014], ["Ga", 0.5006, 0.4982, 0.9988], ["Ga", 0.6647, 0.8322, 0.0015], ["Ga", 0.5019, 0.005, 0.0038], ["Ga", 0.6667, 0.3336, 0.9991], ["Ga", 0.8335, 0.668, 0.0008], ["Ga", 0.8335, 0.1645, 0.9975], ["N", 0.1683, 0.6657, 0.0151], ["N", 0.3332, 0.0027, 0.0159], ["N", 0.1669, 0.1692, 0.0149], ["N", 0.3357, 0.5007, 0.0129], ["N", 0.503, 0.8375, 0.0156], ["N", 0.4996, 0.3332, 0.0138], ["N", 0.6638, 0.6645, 0.014], ["N", 0.8327, 0.9986, 0.0139], ["N", 0.6724, 0.1711, 0.0144], ["N", 0.8347, 0.5004, 0.013], ["N", 0.9988, 0.8335, 0.0157], ["N", 0.0013, 0.3302, 0.0127], ["Ga", 0.1661, 0.6656, 0.058], ["Ga", 0.333, 0.0006, 0.0587], ["Ga", 0.1664, 0.1675, 0.0577], ["Ga", 0.333, 0.4987, 0.0571], ["Ga", 0.5006, 0.8337, 0.0587], ["Ga", 0.5003, 0.3335, 0.0575], ["Ga", 0.6661, 0.666, 0.0577], ["Ga", 0.8337, 0.0008, 0.0574], ["Ga", 0.6691, 0.1684, 0.0577], ["Ga", 0.8341, 0.4999, 0.057], ["Ga", 0.9995, 0.8336, 0.0583], ["Ga", 0.0005, 0.3326, 0.0564], ["N", 0.0, 0.5, 0.0719], ["N", 0.1667, 0.8333, 0.0719], ["N", 0.0, 0.0, 0.0719], ["N", 0.1667, 0.3333, 0.0719], ["N", 0.3333, 0.6667, 0.0719], ["N", 0.3333, 0.1667, 0.0719], ["N", 0.5, 0.5, 0.0719], ["N", 0.6667, 0.8333, 0.0719], ["N", 0.5, 0.0, 0.0719], ["N", 0.6667, 0.3333, 0.0719], ["N", 0.8333, 0.6667, 0.0719], ["N", 0.8333, 0.1667, 0.0719], ["Ga", 0.0, 0.5, 0.1154], ["Ga", 0.1667, 0.8333, 0.1154], ["Ga", 0.0, 0.0, 0.1154], ["Ga", 0.1667, 0.3333, 0.1154], ["Ga", 0.3333, 0.6667, 0.1154], ["Ga", 0.3333, 0.1667, 0.1154], ["Ga", 0.5, 0.5, 0.1154], ["Ga", 0.6667, 0.8333, 0.1154], ["Ga", 0.5, 0.0, 0.1154], ["Ga", 0.6667, 0.3333, 0.1154], ["Ga", 0.8333, 0.6667, 0.1154], ["Ga", 0.8333, 0.1667, 0.1154], ["N", 0.1667, 0.6667, 0.1296], ["N", 0.3333, 1.0, 0.1296], ["N", 0.1667, 0.1667, 0.1296], ["N", 0.3333, 0.5, 0.1296], ["N", 0.5, 0.8333, 0.1296], ["N", 0.5, 0.3333, 0.1296], ["N", 0.6667, 0.6667, 0.1296], ["N", 0.8333, 1.0, 0.1296], ["N", 0.6667, 0.1667, 0.1296], ["N", 0.8333, 0.5, 0.1296], ["N", 0.0, 0.8333, 0.1296], ["N", 1.0, 0.3333, 0.1296], ["Ga", 0.1667, 0.6667, 0.1731], ["Ga", 0.3333, 1.0, 0.1731], ["Ga", 0.1667, 0.1667, 0.1731], ["Ga", 0.3333, 0.5, 0.1731], ["Ga", 0.5, 0.8333, 0.1731], ["Ga", 0.5, 0.3333, 0.1731], ["Ga", 0.6667, 0.6667, 0.1731], ["Ga", 0.8333, 1.0, 0.1731], ["Ga", 0.6667, 0.1667, 0.1731], ["Ga", 0.8333, 0.5, 0.1731], ["Ga", 0.0, 0.8333, 0.1731], ["Ga", 1.0, 0.3333, 0.1731], ["N", 0.0, 0.5, 0.1873], ["N", 0.1667, 0.8333, 0.1873], ["N", 0.0, 0.0, 0.1873], ["N", 0.1667, 0.3333, 0.1873], ["N", 0.3333, 0.6667, 0.1873], ["N", 0.3333, 0.1667, 0.1873], ["N", 0.5, 0.5, 0.1873], ["N", 0.6667, 0.8333, 0.1873], ["N", 0.5, 0.0, 0.1873], ["N", 0.6667, 0.3333, 0.1873], ["N", 0.8333, 0.6667, 0.1873], ["N", 0.8333, 0.1667, 0.1873], ["Ga", 0.0, 0.5, 0.2308], ["Ga", 0.1667, 0.8333, 0.2308], ["Ga", 0.0, 0.0, 0.2308], ["Ga", 0.1667, 0.3333, 0.2308], ["Ga", 0.3333, 0.6667, 0.2308], ["Ga", 0.3333, 0.1667, 0.2308], ["Ga", 0.5, 0.5, 0.2308], ["Ga", 0.6667, 0.8333, 0.2308], ["Ga", 0.5, 0.0, 0.2308], ["Ga", 0.6667, 0.3333, 0.2308], ["Ga", 0.8333, 0.6667, 0.2308], ["Ga", 0.8333, 0.1667, 0.2308], ["N", 0.1667, 0.6667, 0.245], ["N", 0.3333, 1.0, 0.245], ["N", 0.1667, 0.1667, 0.245], ["N", 0.3333, 0.5, 0.245], ["N", 0.5, 0.8333, 0.245], ["N", 0.5, 0.3333, 0.245], ["N", 0.6667, 0.6667, 0.245], ["N", 0.8333, 1.0, 0.245], ["N", 0.6667, 0.1667, 0.245], ["N", 0.8333, 0.5, 0.245], ["N", 0.0, 0.8333, 0.245], ["N", 1.0, 0.3333, 0.245], ["H", 0.3333, 1.0, 0.2677], ["H", 0.1667, 0.1667, 0.2677], ["H", 0.3333, 0.5, 0.2677], ["H", 0.5, 0.8333, 0.2677], ["H", 0.6667, 0.6667, 0.2677], ["H", 0.6667, 0.1667, 0.2677], ["H", 0.8333, 0.5, 0.2677], ["H", 0.0, 0.8333, 0.2677], ["H", 1.0, 0.3333, 0.2677], ["O", 0.2932, 0.5983, 0.6657], ["O", 0.7111, 0.8079, 0.7832], ["O", 0.6008, 0.6605, 0.7428], ["O", 0.3539, 0.7068, 0.961], ["Al", 0.1849, 0.6824, 0.9494], ["O", 0.7056, 0.3776, 0.6627], ["O", 0.7266, 0.3062, 0.7903], ["O", 0.4735, 0.2326, 0.8613], ["N", 0.7994, 0.1591, 0.6694], ["O", 0.1032, 0.111, 0.9015], ["O", 0.2558, 0.7277, 0.9125], ["Al", 0.6253, 0.4267, 0.8447], ["Al", 0.3292, 0.0006, 0.9489], ["O", 0.5125, 0.494, 0.9559], ["Al", 0.0846, 0.0415, 0.7915], ["N", 0.1549, 0.9694, 0.7041], ["Al", 0.6429, 0.1224, 0.9384], ["Al", 0.6429, 0.1312, 0.8036], ["O", 0.5692, 0.9664, 0.9152], ["Al", 0.9127, 0.3976, 0.7823], ["O", 0.5371, 0.3885, 0.8098], ["Al", 0.6865, 0.5226, 0.6757], ["Hf", 0.8885, 0.6433, 0.8762], ["O", 0.5068, 0.4866, 0.858], ["Al", 0.8294, 0.9808, 0.9441], ["O", 0.695, 0.056, 0.775], ["O", 0.4887, 0.8794, 0.8602], ["O", 0.5039, 0.3355, 0.7499], ["N", 0.7122, 0.5188, 0.9093], ["O", 0.2674, 0.7588, 0.7086], ["O", 0.6996, 0.5236, 0.7139], ["O", 0.5188, 0.5074, 0.6645], ["O", 0.9485, 0.0179, 0.7627], ["O", 0.1981, 0.0557, 0.7606], ["N", 0.0027, 0.0001, 0.958], ["N", 0.0353, 0.5114, 0.957], ["O", 0.4801, 0.1065, 0.7874], ["Al", 0.3405, 0.4622, 0.9281], ["Al", 0.1611, 0.1543, 0.9397], ["Hf", 0.6808, 0.6777, 0.9276], ["O", 0.3094, 0.1458, 0.9585], ["Al", 0.5888, 0.9563, 0.7433], ["N", 0.8181, 0.1445, 0.954], ["O", 0.8358, 0.3663, 0.7168], ["Al", 0.4219, 0.4585, 0.8179], ["N", 0.0534, 0.6172, 0.8727], ["O", 0.1896, 0.4488, 0.9074], ["O", 0.9679, 0.2879, 0.763], ["O", 0.2142, 0.3117, 0.6643], ["Al", 0.1897, 0.8304, 0.895], ["Al", 0.549, 0.3705, 0.9338], ["O", 0.2208, 0.0199, 0.8129], ["O", 0.5925, 0.2099, 0.9098], ["O", 0.5129, 0.0058, 0.7145], ["O", 0.3283, 0.9938, 0.9106], ["Hf", 0.204, 0.3663, 0.7511], ["Al", 0.2822, 0.7206, 0.7458], ["Al", 0.5369, 0.4854, 0.7321], ["Al", 0.4943, 0.7994, 0.9331], ["Al", 0.3463, 0.476, 0.6788], ["Al", 0.8466, 0.2811, 0.858], ["Al", 0.1072, 0.5751, 0.8364], ["O", 0.6657, 0.8851, 0.6666], ["O", 0.8364, 0.7045, 0.9602], ["O", 0.2692, 0.9116, 0.8611], ["Al", 0.836, 0.0106, 0.6835], ["N", 0.7517, 0.9812, 0.7237], ["O", 0.9784, 0.0352, 0.8236], ["O", 0.903, 0.8367, 0.7235], ["O", 0.3798, 0.4864, 0.7794], ["Al", 0.9787, 0.8127, 0.6901], ["O", 0.1775, 0.7994, 0.6604], ["O", 0.9922, 0.659, 0.7028], ["N", 0.8127, 0.8724, 0.9105], ["O", 0.9839, 0.8332, 0.7931], ["O", 0.1135, 0.7146, 0.8167], ["Al", 0.2996, 0.0029, 0.7798], ["Al", 0.746, 0.3703, 0.9006], ["Al", 0.5184, 0.6778, 0.777], ["O", 0.4804, 0.9994, 0.6595], ["O", 0.9851, 0.8455, 0.8551], ["Al", 0.166, 0.1353, 0.6825], ["O", 0.9318, 0.1705, 0.8618], ["Al", 0.6159, 0.0127, 0.6815], ["N", 0.1683, 0.8371, 0.9608], ["O", 0.1185, 0.1887, 0.7191], ["O", 0.7644, 0.409, 0.8611], ["O", 0.4907, 0.0267, 0.9631], ["Al", 0.1928, 0.5842, 0.8876], ["O", 0.8303, 0.685, 0.6634], ["O", 0.5093, 0.6516, 0.818], ["O", 0.6546, 0.8342, 0.9586], ["O", 0.2676, 0.3261, 0.8429], ["O", 0.4602, 0.7927, 0.7594], ["N", 0.9836, 0.9986, 0.6677], ["Hf", 0.5134, 0.7208, 0.8611], ["Hf", 0.3159, 0.9543, 0.6895], ["Al", 0.8601, 0.1115, 0.7545], ["O", 0.6422, 0.3167, 0.9585], ["Al", 0.7655, 0.8289, 0.744], ["O", 0.0229, 0.7892, 0.9095], ["Al", 0.0681, 0.0129, 0.7335], ["O", 0.0015, 0.4821, 0.664], ["N", 0.4871, 0.6535, 0.91], ["Al", 0.1305, 0.6429, 0.6829], ["Hf", 0.4801, 0.0469, 0.8761], ["O", 0.3137, 0.1287, 0.664], ["N", 0.1862, 0.3242, 0.9542], ["Hf", 0.8132, 0.7987, 0.8189], ["O", 0.3899, 0.3386, 0.9113], ["Al", 0.5647, 0.2988, 0.7807], ["Al", 0.379, 0.316, 0.8719], ["Hf", 0.9349, 0.9947, 0.8759], ["Al", 0.8658, 0.5295, 0.7276], ["N", 0.8789, 0.3224, 0.8994], ["Al", 0.0463, 0.7207, 0.7808], ["O", 0.2275, 0.8263, 0.7665], ["O", 0.7291, 0.8455, 0.8533], ["Hf", 0.0723, 0.2557, 0.8275], ["O", 0.1982, 0.5399, 0.7493], ["N", 0.9889, 0.3916, 0.8231], ["O", 0.2712, 0.5978, 0.8526], ["O", 0.672, 0.1462, 0.8425], ["N", 0.9306, 0.5563, 0.7656], ["O", 0.7694, 0.6138, 0.8372], ["Al", 0.8386, 0.3397, 0.6798], ["O", 0.3677, 0.4481, 0.7168], ["Al", 0.1396, 0.8718, 0.8348], ["Al", 0.0028, 0.8349, 0.9462], ["Hf", 0.0036, 0.3418, 0.9339], ["O", 0.1539, 0.2386, 0.7888]]}, "structure_after_r2scan": {"lattice_angstrom": [[9.567, 5.524, 0.0], [-9.567, 5.524, 0.0], [0.0, 0.0, 45.011]], "sites_fractional": [["Ga", 0.0026, 0.4965, 0.6224], ["Ga", 0.1686, 0.8287, 0.62], ["Ga", 0.9961, 0.9984, 0.6253], ["Ga", 0.1701, 0.3262, 0.6242], ["Ga", 0.331, 0.6566, 0.6251], ["Ga", 0.3325, 0.1614, 0.6235], ["Ga", 0.5039, 0.4995, 0.6217], ["Ga", 0.6645, 0.8374, 0.6257], ["Ga", 0.497, 0.9981, 0.6195], ["Ga", 0.6704, 0.3347, 0.622], ["Ga", 0.8387, 0.6731, 0.6218], ["Ga", 0.8288, 0.1624, 0.6261], ["N", 0.1687, 0.6601, 0.6084], ["N", 0.3313, 0.9974, 0.6071], ["N", 0.1653, 0.1606, 0.6089], ["N", 0.3349, 0.4944, 0.6089], ["N", 0.4953, 0.8263, 0.6097], ["N", 0.501, 0.3306, 0.6094], ["N", 0.6682, 0.6713, 0.6096], ["N", 0.8303, 0.9991, 0.6095], ["N", 0.6678, 0.1675, 0.6085], ["N", 0.8381, 0.5036, 0.6084], ["N", 0.0039, 0.8363, 0.6088], ["N", 0.0008, 0.3269, 0.6106], ["Ga", 0.1673, 0.6652, 0.5654], ["Ga", 0.3329, 0.0003, 0.5646], ["Ga", 0.166, 0.1655, 0.5661], ["Ga", 0.3329, 0.4991, 0.5658], ["Ga", 0.4994, 0.831, 0.5661], ["Ga", 0.4997, 0.3324, 0.5657], ["Ga", 0.6669, 0.6684, 0.5659], ["Ga", 0.833, 0.0002, 0.5665], ["Ga", 0.6681, 0.1674, 0.5654], ["Ga", 0.8344, 0.5009, 0.5654], ["Ga", 0.0005, 0.8348, 0.5655], ["Ga", 0.9999, 0.3314, 0.5666], ["N", 0.0, 0.5, 0.5514], ["N", 0.1667, 0.8333, 0.5514], ["N", 0.0, 0.0, 0.5514], ["N", 0.1667, 0.3333, 0.5514], ["N", 0.3333, 0.6667, 0.5514], ["N", 0.3333, 0.1667, 0.5514], ["N", 0.5, 0.5, 0.5514], ["N", 0.6667, 0.8333, 0.5514], ["N", 0.5, 0.0, 0.5514], ["N", 0.6667, 0.3333, 0.5514], ["N", 0.8333, 0.6667, 0.5514], ["N", 0.8333, 0.1667, 0.5514], ["Ga", 0.0, 0.5, 0.5079], ["Ga", 0.1667, 0.8333, 0.5079], ["Ga", 0.0, 0.0, 0.5079], ["Ga", 0.1667, 0.3333, 0.5079], ["Ga", 0.3333, 0.6667, 0.5079], ["Ga", 0.3333, 0.1667, 0.5079], ["Ga", 0.5, 0.5, 0.5079], ["Ga", 0.6667, 0.8333, 0.5079], ["Ga", 0.5, 0.0, 0.5079], ["Ga", 0.6667, 0.3333, 0.5079], ["Ga", 0.8333, 0.6667, 0.5079], ["Ga", 0.8333, 0.1667, 0.5079], ["N", 0.1667, 0.6667, 0.4937], ["N", 0.3333, 1.0, 0.4937], ["N", 0.1667, 0.1667, 0.4937], ["N", 0.3333, 0.5, 0.4937], ["N", 0.5, 0.8333, 0.4937], ["N", 0.5, 0.3333, 0.4937], ["N", 0.6667, 0.6667, 0.4937], ["N", 0.8333, 1.0, 0.4937], ["N", 0.6667, 0.1667, 0.4937], ["N", 0.8333, 0.5, 0.4937], ["N", 0.0, 0.8333, 0.4937], ["N", 1.0, 0.3333, 0.4937], ["Ga", 0.1667, 0.6667, 0.4502], ["Ga", 0.3333, 1.0, 0.4502], ["Ga", 0.1667, 0.1667, 0.4502], ["Ga", 0.3333, 0.5, 0.4502], ["Ga", 0.5, 0.8333, 0.4502], ["Ga", 0.5, 0.3333, 0.4502], ["Ga", 0.6667, 0.6667, 0.4502], ["Ga", 0.8333, 1.0, 0.4502], ["Ga", 0.6667, 0.1667, 0.4502], ["Ga", 0.8333, 0.5, 0.4502], ["Ga", 0.0, 0.8333, 0.4502], ["Ga", 1.0, 0.3333, 0.4502], ["N", 0.0, 0.5, 0.436], ["N", 0.1667, 0.8333, 0.436], ["N", 0.0, 0.0, 0.436], ["N", 0.1667, 0.3333, 0.436], ["N", 0.3333, 0.6667, 0.436], ["N", 0.3333, 0.1667, 0.436], ["N", 0.5, 0.5, 0.436], ["N", 0.6667, 0.8333, 0.436], ["N", 0.5, 0.0, 0.436], ["N", 0.6667, 0.3333, 0.436], ["N", 0.8333, 0.6667, 0.436], ["N", 0.8333, 0.1667, 0.436], ["Ga", 0.0, 0.5, 0.3925], ["Ga", 0.1667, 0.8333, 0.3925], ["Ga", 0.0, 0.0, 0.3925], ["Ga", 0.1667, 0.3333, 0.3925], ["Ga", 0.3333, 0.6667, 0.3925], ["Ga", 0.3333, 0.1667, 0.3925], ["Ga", 0.5, 0.5, 0.3925], ["Ga", 0.6667, 0.8333, 0.3925], ["Ga", 0.5, 0.0, 0.3925], ["Ga", 0.6667, 0.3333, 0.3925], ["Ga", 0.8333, 0.6667, 0.3925], ["Ga", 0.8333, 0.1667, 0.3925], ["N", 0.1667, 0.6667, 0.3783], ["N", 0.3333, 1.0, 0.3783], ["N", 0.1667, 0.1667, 0.3783], ["N", 0.3333, 0.5, 0.3783], ["N", 0.5, 0.8333, 0.3783], ["N", 0.5, 0.3333, 0.3783], ["N", 0.6667, 0.6667, 0.3783], ["N", 0.8333, 1.0, 0.3783], ["N", 0.6667, 0.1667, 0.3783], ["N", 0.8333, 0.5, 0.3783], ["N", 0.0, 0.8333, 0.3783], ["N", 1.0, 0.3333, 0.3783], ["H", 0.3333, 1.0, 0.3557], ["H", 0.1667, 0.1667, 0.3557], ["H", 0.3333, 0.5, 0.3557], ["H", 0.5, 0.8333, 0.3557], ["H", 0.6667, 0.6667, 0.3557], ["H", 0.6667, 0.1667, 0.3557], ["H", 0.8333, 0.5, 0.3557], ["H", 0.0, 0.8333, 0.3557], ["H", 1.0, 0.3333, 0.3557], ["Ga", 0.0015, 0.5008, 0.9981], ["Ga", 0.1643, 0.8355, 0.0031], ["Ga", 0.0012, 0.0039, 0.0006], ["Ga", 0.1695, 0.3357, 0.9963], ["Ga", 0.3382, 0.6736, 0.0022], ["Ga", 0.3289, 0.1695, 0.0014], ["Ga", 0.4999, 0.4998, 0.9985], ["Ga", 0.6634, 0.8343, 0.0013], ["Ga", 0.5, 0.0067, 0.0039], ["Ga", 0.6652, 0.335, 0.9993], ["Ga", 0.8321, 0.6702, 0.0007], ["Ga", 0.832, 0.1666, 0.9976], ["N", 0.1677, 0.6679, 0.0151], ["N", 0.3316, 0.0047, 0.016], ["N", 0.1658, 0.1712, 0.015], ["N", 0.3355, 0.5031, 0.0128], ["N", 0.5024, 0.8399, 0.0157], ["N", 0.4982, 0.335, 0.0138], ["N", 0.6625, 0.6664, 0.0139], ["N", 0.8312, 0.0005, 0.014], ["N", 0.6707, 0.1724, 0.0146], ["N", 0.8336, 0.5024, 0.013], ["N", 0.9974, 0.8353, 0.0157], ["N", 0.0006, 0.3325, 0.0127], ["Ga", 0.1661, 0.6659, 0.058], ["Ga", 0.3328, 0.0008, 0.0587], ["Ga", 0.1663, 0.1677, 0.0577], ["Ga", 0.333, 0.499, 0.0569], ["Ga", 0.5006, 0.834, 0.0587], ["Ga", 0.5, 0.3337, 0.0574], ["Ga", 0.6658, 0.6662, 0.0576], ["Ga", 0.8334, 0.0008, 0.0574], ["Ga", 0.6689, 0.1685, 0.0577], ["Ga", 0.834, 0.5002, 0.0569], ["Ga", 0.9993, 0.8338, 0.0583], ["Ga", 0.0004, 0.3328, 0.0563], ["N", 0.0, 0.5, 0.0719], ["N", 0.1667, 0.8333, 0.0719], ["N", 0.0, 0.0, 0.0719], ["N", 0.1667, 0.3333, 0.0719], ["N", 0.3333, 0.6667, 0.0719], ["N", 0.3333, 0.1667, 0.0719], ["N", 0.5, 0.5, 0.0719], ["N", 0.6667, 0.8333, 0.0719], ["N", 0.5, 0.0, 0.0719], ["N", 0.6667, 0.3333, 0.0719], ["N", 0.8333, 0.6667, 0.0719], ["N", 0.8333, 0.1667, 0.0719], ["Ga", 0.0, 0.5, 0.1154], ["Ga", 0.1667, 0.8333, 0.1154], ["Ga", 0.0, 0.0, 0.1154], ["Ga", 0.1667, 0.3333, 0.1154], ["Ga", 0.3333, 0.6667, 0.1154], ["Ga", 0.3333, 0.1667, 0.1154], ["Ga", 0.5, 0.5, 0.1154], ["Ga", 0.6667, 0.8333, 0.1154], ["Ga", 0.5, 0.0, 0.1154], ["Ga", 0.6667, 0.3333, 0.1154], ["Ga", 0.8333, 0.6667, 0.1154], ["Ga", 0.8333, 0.1667, 0.1154], ["N", 0.1667, 0.6667, 0.1296], ["N", 0.3333, 1.0, 0.1296], ["N", 0.1667, 0.1667, 0.1296], ["N", 0.3333, 0.5, 0.1296], ["N", 0.5, 0.8333, 0.1296], ["N", 0.5, 0.3333, 0.1296], ["N", 0.6667, 0.6667, 0.1296], ["N", 0.8333, 1.0, 0.1296], ["N", 0.6667, 0.1667, 0.1296], ["N", 0.8333, 0.5, 0.1296], ["N", 0.0, 0.8333, 0.1296], ["N", 1.0, 0.3333, 0.1296], ["Ga", 0.1667, 0.6667, 0.1731], ["Ga", 0.3333, 1.0, 0.1731], ["Ga", 0.1667, 0.1667, 0.1731], ["Ga", 0.3333, 0.5, 0.1731], ["Ga", 0.5, 0.8333, 0.1731], ["Ga", 0.5, 0.3333, 0.1731], ["Ga", 0.6667, 0.6667, 0.1731], ["Ga", 0.8333, 1.0, 0.1731], ["Ga", 0.6667, 0.1667, 0.1731], ["Ga", 0.8333, 0.5, 0.1731], ["Ga", 0.0, 0.8333, 0.1731], ["Ga", 1.0, 0.3333, 0.1731], ["N", 0.0, 0.5, 0.1873], ["N", 0.1667, 0.8333, 0.1873], ["N", 0.0, 0.0, 0.1873], ["N", 0.1667, 0.3333, 0.1873], ["N", 0.3333, 0.6667, 0.1873], ["N", 0.3333, 0.1667, 0.1873], ["N", 0.5, 0.5, 0.1873], ["N", 0.6667, 0.8333, 0.1873], ["N", 0.5, 0.0, 0.1873], ["N", 0.6667, 0.3333, 0.1873], ["N", 0.8333, 0.6667, 0.1873], ["N", 0.8333, 0.1667, 0.1873], ["Ga", 0.0, 0.5, 0.2308], ["Ga", 0.1667, 0.8333, 0.2308], ["Ga", 0.0, 0.0, 0.2308], ["Ga", 0.1667, 0.3333, 0.2308], ["Ga", 0.3333, 0.6667, 0.2308], ["Ga", 0.3333, 0.1667, 0.2308], ["Ga", 0.5, 0.5, 0.2308], ["Ga", 0.6667, 0.8333, 0.2308], ["Ga", 0.5, 0.0, 0.2308], ["Ga", 0.6667, 0.3333, 0.2308], ["Ga", 0.8333, 0.6667, 0.2308], ["Ga", 0.8333, 0.1667, 0.2308], ["N", 0.1667, 0.6667, 0.245], ["N", 0.3333, 1.0, 0.245], ["N", 0.1667, 0.1667, 0.245], ["N", 0.3333, 0.5, 0.245], ["N", 0.5, 0.8333, 0.245], ["N", 0.5, 0.3333, 0.245], ["N", 0.6667, 0.6667, 0.245], ["N", 0.8333, 1.0, 0.245], ["N", 0.6667, 0.1667, 0.245], ["N", 0.8333, 0.5, 0.245], ["N", 0.0, 0.8333, 0.245], ["N", 1.0, 0.3333, 0.245], ["H", 0.3333, 1.0, 0.2677], ["H", 0.1667, 0.1667, 0.2677], ["H", 0.3333, 0.5, 0.2677], ["H", 0.5, 0.8333, 0.2677], ["H", 0.6667, 0.6667, 0.2677], ["H", 0.6667, 0.1667, 0.2677], ["H", 0.8333, 0.5, 0.2677], ["H", 0.0, 0.8333, 0.2677], ["H", 1.0, 0.3333, 0.2677], ["O", 0.3053, 0.6005, 0.665], ["O", 0.7097, 0.8129, 0.7831], ["O", 0.6037, 0.6621, 0.7429], ["O", 0.354, 0.7138, 0.9613], ["Al", 0.185, 0.6877, 0.9495], ["O", 0.7088, 0.3787, 0.6626], ["O", 0.7249, 0.3072, 0.7903], ["O", 0.4747, 0.2372, 0.8608], ["N", 0.8012, 0.16, 0.6693], ["O", 0.0978, 0.1141, 0.9023], ["O", 0.2591, 0.7355, 0.9129], ["Al", 0.6279, 0.4334, 0.8442], ["Al", 0.3257, 0.0044, 0.9489], ["O", 0.5129, 0.4956, 0.9557], ["Al", 0.0823, 0.0424, 0.7911], ["N", 0.1559, 0.9709, 0.7041], ["Al", 0.6401, 0.1335, 0.9395], ["Al", 0.6411, 0.1327, 0.8039], ["O", 0.567, 0.9763, 0.9157], ["Al", 0.9115, 0.3999, 0.7831], ["O", 0.5392, 0.3946, 0.8093], ["Al", 0.6891, 0.5228, 0.6759], ["Hf", 0.8893, 0.6478, 0.8762], ["O", 0.5073, 0.4914, 0.8574], ["Al", 0.8263, 0.9848, 0.9441], ["O", 0.6919, 0.0563, 0.7752], ["O", 0.4906, 0.8857, 0.8604], ["O", 0.5046, 0.335, 0.7496], ["N", 0.7136, 0.5237, 0.9092], ["O", 0.2641, 0.7578, 0.7084], ["O", 0.7008, 0.5241, 0.7141], ["O", 0.5217, 0.5051, 0.6641], ["O", 0.9463, 0.0188, 0.7622], ["O", 0.1964, 0.0556, 0.7606], ["N", 0.9994, 0.0035, 0.9583], ["N", 0.0362, 0.5161, 0.9569], ["O", 0.478, 0.108, 0.7878], ["Al", 0.3401, 0.4653, 0.9277], ["Al", 0.1575, 0.1575, 0.9402], ["Hf", 0.6793, 0.6809, 0.9276], ["O", 0.3056, 0.1486, 0.9589], ["Al", 0.5868, 0.9573, 0.7436], ["N", 0.8154, 0.1491, 0.9542], ["O", 0.838, 0.3683, 0.7168], ["Al", 0.4228, 0.4632, 0.8177], ["N", 0.0588, 0.6282, 0.8733], ["O", 0.1889, 0.454, 0.9075], ["O", 0.9652, 0.2874, 0.7647], ["O", 0.2172, 0.3122, 0.664], ["Al", 0.1888, 0.8341, 0.8949], ["Al", 0.5503, 0.3714, 0.9329], ["O", 0.2169, 0.0199, 0.8128], ["O", 0.59, 0.221, 0.9102], ["O", 0.5112, 0.006, 0.7148], ["O", 0.3254, 0.9989, 0.9108], ["Hf", 0.2068, 0.3673, 0.7508], ["Al", 0.2797, 0.7198, 0.7456], ["Al", 0.5394, 0.4869, 0.7322], ["Al", 0.4917, 0.8057, 0.9326], ["Al", 0.351, 0.4764, 0.6787], ["Al", 0.8479, 0.2854, 0.8575], ["Al", 0.1077, 0.5805, 0.8369], ["O", 0.6674, 0.8867, 0.6664], ["O", 0.8348, 0.7084, 0.9604], ["O", 0.2713, 0.9174, 0.8613], ["Al", 0.8375, 0.0114, 0.6837], ["N", 0.7498, 0.9844, 0.7235], ["O", 0.9746, 0.0369, 0.8229], ["O", 0.9018, 0.8417, 0.7226], ["O", 0.3806, 0.4885, 0.7791], ["Al", 0.9782, 0.8169, 0.6897], ["O", 0.1749, 0.8003, 0.6605], ["O", 0.9881, 0.6612, 0.7031], ["N", 0.8096, 0.8756, 0.9107], ["O", 0.9799, 0.8344, 0.7921], ["O", 0.1122, 0.7187, 0.8169], ["Al", 0.2979, 0.0037, 0.78], ["Al", 0.7475, 0.3757, 0.8999], ["Al", 0.519, 0.6799, 0.7766], ["O", 0.4831, 0.0012, 0.6597], ["O", 0.986, 0.8511, 0.8551], ["Al", 0.167, 0.1355, 0.6824], ["O", 0.9325, 0.1744, 0.8612], ["Al", 0.6174, 0.0134, 0.6823], ["N", 0.1653, 0.8406, 0.9608], ["O", 0.1193, 0.1905, 0.7188], ["O", 0.7666, 0.415, 0.8607], ["O", 0.4864, 0.0306, 0.9634], ["Al", 0.1971, 0.5922, 0.8879], ["O", 0.831, 0.6857, 0.6631], ["O", 0.5076, 0.6561, 0.8176], ["O", 0.6524, 0.838, 0.9586], ["O", 0.2666, 0.3296, 0.8425], ["O", 0.4581, 0.7918, 0.7588], ["N", 0.9841, 0.9982, 0.6674], ["Hf", 0.5125, 0.7255, 0.8607], ["Hf", 0.3167, 0.9562, 0.6896], ["Al", 0.8576, 0.1129, 0.755], ["O", 0.6399, 0.3144, 0.9588], ["Al", 0.7673, 0.8335, 0.7442], ["O", 0.0225, 0.795, 0.9096], ["Al", 0.0682, 0.0146, 0.7333], ["O", 0.0047, 0.4851, 0.6643], ["N", 0.4838, 0.6575, 0.9099], ["Al", 0.1234, 0.6468, 0.6837], ["Hf", 0.4801, 0.0523, 0.8767], ["O", 0.313, 0.1271, 0.6636], ["N", 0.1858, 0.3285, 0.9542], ["Hf", 0.8132, 0.8047, 0.8185], ["O", 0.3915, 0.3438, 0.9108], ["Al", 0.5636, 0.3003, 0.7808], ["Al", 0.3807, 0.3212, 0.8712], ["Hf", 0.9327, 0.9974, 0.8759], ["Al", 0.8647, 0.5297, 0.7281], ["N", 0.8786, 0.3257, 0.8991], ["Al", 0.0452, 0.7232, 0.7809], ["O", 0.2267, 0.8266, 0.7665], ["O", 0.7285, 0.8484, 0.8535], ["Hf", 0.0716, 0.2586, 0.8267], ["O", 0.1982, 0.5387, 0.7481], ["N", 0.9888, 0.3965, 0.8236], ["O", 0.2729, 0.6046, 0.8527], ["O", 0.6738, 0.1509, 0.8425], ["N", 0.9308, 0.5579, 0.7659], ["O", 0.7707, 0.62, 0.8372], ["Al", 0.8409, 0.3404, 0.6801], ["O", 0.3709, 0.4479, 0.7166], ["Al", 0.1404, 0.8749, 0.8354], ["Al", 0.0003, 0.8393, 0.946], ["Hf", 0.0025, 0.3463, 0.9337], ["O", 0.1547, 0.2395, 0.7885]]}, "definitions": "The barrier for holes is the channel's valence edge less the insulator's, and that for electrons is the insulator's conduction edge less the channel's. By our own rule, the glass's valence edge passes over one filled level for every 20 anions, which in oxides usually puts it 0.2 to 0.7 eV under the highest, and with nitrogen can put it further. Its conduction edge passes over up to as many empty levels that are spread over fewer than ten atoms.", "run_times": ["r²SCAN and HSE06 on the channel's crystal (4 atoms): 11 s on 16 vCPUs (Intel Xeon).", "melt, quench and vibrations of the glass with PET-MAD, 6 runs (123 atoms): 2,396 to 3,025 s each on 4 vCPUs (AMD EPYC).", "r²SCAN relaxation of the glass in the DFT code, 6 runs (123 atoms): 190 to 722 s each on 16 vCPUs (Intel Xeon).", "levels of the glass in the DFT code, once with HSE06 and twice with dielectric-dependent PBE0, 6 runs (123 atoms): 408 to 781 s each on 16 vCPUs (Intel Xeon).", "melt and quench of the insulator on the channel with PET-MAD, 10 runs (299 atoms): 729 to 2,832 s each on 16 vCPUs (AMD EPYC, Intel Xeon).", "r²SCAN relaxation of the stack in the DFT code, 10 runs (389 atoms): 439 to 1,139 s each on 16 vCPUs (AMD EPYC, Intel Xeon)."]}